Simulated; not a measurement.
{"formula": "Ba3Sr3Ag2Zn", "space_group": "Amm2", "property": "orbital make-up of the electronic states", "method": {"name": "r²SCAN, with Löwdin's projections of the states", "program": "our DFT code", "known_error": "In our tests on 61 crystals, our DFT code and VASP agreed within 0.05 eV on a centre and 1 point on a share nine times in ten, but another choice of orbitals often changes a share by 10 to 60% of itself, and typically moves a centre by 0.1 eV, or by 0.3 for an early metal's d and 0.7 for a metal's p."}, "notes": ["Our DFT code projects the states on free atoms' orbitals, made orthogonal by Löwdin's method, and our own script averages over energy, so counts and shares are approximate.", "A shell's centre is the mean energy of the middle 80% of its filled states, over all its element's atoms, and its marks are the means around their 10% and 90% points. Its count includes its share of the bonds, so a formally empty shell has one too.", "In our tests against measurement (in arXiv:1505.05245 and arXiv:2007.11150), r²SCAN put the d states of Zn and Cd 1.6 to 3.2 eV too high.", "Energies are from the Fermi level, and states are counted down to −12 eV, or −17 for Ba 5p and Zn 3d. A shell may have gaps between its marks, so its centre is a mean and needn't be a level. Weight in a distant band can pull a mark far out, and the centre too.", "Densities of states are of both spins, and are converged to about 5%, except beside narrow peaks and in dips. Those at the Fermi level are averaged over about 0.1 eV, so beside a steep edge they take in its tail.", "The rest of the states lies in shells that aren't named, such as most elements' outer s, or in no orbital, as between the atoms. Most metals' empty p shells aren't projected on, so their neighbours' counts and shares take in part of that weight.", "The empty d shells of Ba and Sr are projected on for the shares, and not for the counts.", "The d shells of Ba and Sr are wide enough to take in part of the neighbours' states, so their weight at the Fermi level can be too high.", "These states are calculated without spin–orbit coupling, which would split Ba 5p.", "The remaining notes are on the crystal's structure and ground state.", "r²SCAN can give a metal moments that are too large, or that the real one lacks, and can choose the wrong order."], "values": {"filled_shells": {"Ba 5p": {"electrons_per_atom": 6.0, "centre_eV": -14.35, "lower_mark_eV": -14.6, "upper_mark_eV": -14.2}, "Ag 4d": {"electrons_per_atom": 9.9, "centre_eV": -4.73, "lower_mark_eV": -4.8, "upper_mark_eV": -4.6}, "Zn 3d": {"electrons_per_atom": 10.0, "centre_eV": -7.08, "lower_mark_eV": -7.1, "upper_mark_eV": -7.0}}, "states_at_the_fermi_level_per_eV_per_atom": 0.83, "mean_states_per_eV_per_atom_in_ranges_from_the_fermi_level": {"−1.5 to 0 eV": 0.69, "−0.3 to 0 eV": 0.89, "0 to 0.3 eV": 0.86, "0 to 1.5 eV": 1.13}, "shares_at_the_fermi_level_percent": {"Ba 5d": 43, "Sr 4d": 29, "Ag 4d": 1, "the rest": 27}, "states_at_the_fermi_level_per_eV_per_atom_of_its_element": {"Ba 5d": 1.07, "Sr 4d": 0.73, "Ag 4d": 0.025, "Zn 3d": 0.006}}, "structure": {"cell": {"a": 5.244, "b": 15.814, "c": 8.738}, "sites": [["Ba", "2a", 0, 0, 0], ["Ba", "4d", 0, 0.1298, 0.3828], ["Sr", "2b", 0.5, 0, 0.6603], ["Sr", "4e", 0.5, 0.2019, 0.0331], ["Ag", "4d", 0, 0.167, 0.761], ["Zn", "2b", 0.5, 0, 0.2546]], "relaxed_in": "r²SCAN", "starting_structure": "a calculated one from the Alexandria database"}, "ground_state": {"method": "r²SCAN", "program": "our DFT code", "energy_above_hull_meV_per_atom": 91, "magnetic_order": "antiferromagnetic"}, "notes_on_the_results": {"notes": ["Within 1.5 eV of the Fermi level the density of states, per eV and atom and averaged over about 0.1 eV, is highest (1.54) at +1.10 eV. Within 1.5 eV of the Fermi level it is lowest (0.46) at −0.85 eV.", "The remaining notes are on the crystal's structure and ground state.", "The crystal's relaxation began in space group P-62m with 9 atoms in the primitive cell, and didn't keep that symmetry."]}, "run_times": {"this_property": ["Our DFT code, r²SCAN single point with density of states, 2 runs (18 atoms, 84 k-points, 520-point k-mesh for the density of states, spin-polarised): 5.5 min each on 16 vCPUs (Intel Xeon).", "Of these, the runs added for the analysis of the shells (methods run: r²SCAN) used 87 vCPU-minutes.", "Of these, the runs added for the analysis of the Fermi level (methods run: r²SCAN) used 87 vCPU-minutes.", "A calculation may also rest on runs that weren't added for it."]}}